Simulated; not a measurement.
{"formula": "C4H16Cl4CuN6", "space_group": "C2/c", "property": "electric field gradients and quadrupole couplings", "method": {"name": "r²SCAN+rVV10", "program": "dft", "known_error": "In our tests on 74 crystals, none a known magnet or with a U, 83 quadrupole couplings lay typically 10% from the measured ones, but small ones can be far off, and in four salts with nearly degenerate d orbitals Fe's Mössbauer splittings were mostly 1.6 to 3 times too large."}, "notes": ["The gradients are for atoms at rest. Vzz is the tensor's principal value of largest size. A coupling is the size of eQVzz/h, for the isotope's tabulated quadrupole moment Q (Stone, IAEA, INDC(NDS)-0833, 2021). A site's number counts its element's sites in the structure's order.", "The gradients are those of the magnetic state, whose order, uneven filling of the orbitals or slight distortion can give a site a gradient or an asymmetry that the structure's symmetry forbids. Where it makes a site's atoms differ, the largest is given. An NQR line leaves out the hyperfine field of that order, which would split it.", "Our tests had no ²H, and no ¹⁴N in a molecule. Where water or a CH₃, NH₃ or NH₄ group turns, a measured coupling is an average, and can be far smaller.", "The remaining notes are on the crystal's structure and ground state.", "r²SCAN binds monovalent Cu in halides too weakly against divalent Cu and the metal, by 0.3 to 0.5 eV for each Cu atom in our tests against measurement. So it makes the real CuCl, CuBr and CuI unstable, and halides with less Cu too stable.", "Without a U, the gap in r²SCAN+rVV10 of a compound with moments on an open d shell can be several times too narrow.", "r²SCAN+rVV10 can choose the wrong magnetic order, or give one to a crystal that really has none."], "values": {"sites": {"Cu": {"Vzz_1e21_V_per_m2": -11.3, "asymmetry": 0.08, "Vzz_axis": "along b", "isotope": "63Cu", "quadrupole_coupling_size_MHz": 60.3, "highest_NQR_line_MHz": 30.2}, "C1": {"Vzz_1e21_V_per_m2": 3.48, "asymmetry": 0.15}, "C2": {"Vzz_1e21_V_per_m2": 2.61, "asymmetry": 0.06}, "N1": {"Vzz_1e21_V_per_m2": -9.3, "asymmetry": 0.22, "isotope": "14N", "quadrupole_coupling_size_MHz": 4.6, "highest_NQR_line_MHz": 3.7}, "N2": {"Vzz_1e21_V_per_m2": -8.29, "asymmetry": 0.35, "isotope": "14N", "quadrupole_coupling_size_MHz": 4.1, "highest_NQR_line_MHz": 3.43}, "N3": {"Vzz_1e21_V_per_m2": -7.91, "asymmetry": 0.35, "isotope": "14N", "quadrupole_coupling_size_MHz": 3.91, "highest_NQR_line_MHz": 3.28}, "H1": {"Vzz_1e21_V_per_m2": 2.71, "asymmetry": 0.08, "isotope": "2H", "quadrupole_coupling_size_MHz": 0.187, "highest_NQR_line_MHz": 0.144}, "H2": {"Vzz_1e21_V_per_m2": 2.76, "asymmetry": 0.09, "isotope": "2H", "quadrupole_coupling_size_MHz": 0.191, "highest_NQR_line_MHz": 0.148}, "H3": {"Vzz_1e21_V_per_m2": 3.5, "asymmetry": 0.21, "isotope": "2H", "quadrupole_coupling_size_MHz": 0.242, "highest_NQR_line_MHz": 0.194}, "H4": {"Vzz_1e21_V_per_m2": 2.65, "asymmetry": 0.08, "isotope": "2H", "quadrupole_coupling_size_MHz": 0.183, "highest_NQR_line_MHz": 0.141}, "H5": {"Vzz_1e21_V_per_m2": 3.38, "asymmetry": 0.18, "isotope": "2H", "quadrupole_coupling_size_MHz": 0.233, "highest_NQR_line_MHz": 0.185}, "H6": {"Vzz_1e21_V_per_m2": 3.37, "asymmetry": 0.19, "isotope": "2H", "quadrupole_coupling_size_MHz": 0.233, "highest_NQR_line_MHz": 0.185}, "H7": {"Vzz_1e21_V_per_m2": 3.38, "asymmetry": 0.19, "isotope": "2H", "quadrupole_coupling_size_MHz": 0.233, "highest_NQR_line_MHz": 0.186}, "H8": {"Vzz_1e21_V_per_m2": 3.44, "asymmetry": 0.18, "isotope": "2H", "quadrupole_coupling_size_MHz": 0.237, "highest_NQR_line_MHz": 0.189}, "Cl1": {"Vzz_1e21_V_per_m2": 12.1, "asymmetry": 0.28, "isotope": "35Cl", "quadrupole_coupling_size_MHz": 23.8, "highest_NQR_line_MHz": 12.1}, "Cl2": {"Vzz_1e21_V_per_m2": 12.3, "asymmetry": 0.29, "isotope": "35Cl", "quadrupole_coupling_size_MHz": 24.4, "highest_NQR_line_MHz": 12.4}}}, "structure": {"cell": {"a": 11.037, "b": 7.779, "c": 15.532, "beta": 103.95}, "sites": [["Cu", "4e", 0, 0.1502, 0.25], ["C", "8f", 0.0399, 0.3732, 0.8554], ["C", "8f", 0.1619, 0.427, 0.0062], ["N", "8f", 0.0691, 0.3457, 0.9504], ["N", "8f", 0.1973, 0.3784, 0.0909], ["N", "8f", 0.2205, 0.4424, 0.4783], ["H", "8f", 0.0035, 0.5029, 0.8386], ["H", "8f", 0.032, 0.2814, 0.6746], ["H", "8f", 0.0313, 0.2429, 0.9742], ["H", "8f", 0.1221, 0.3534, 0.8289], ["H", "8f", 0.1493, 0.2843, 0.1134], ["H", "8f", 0.2026, 0.4077, 0.4135], ["H", "8f", 0.1972, 0.0965, 0.4818], ["H", "8f", 0.2537, 0.0377, 0.864], ["Cl", "8f", 0.0062, 0.0682, 0.1112], ["Cl", "8f", 0.2004, 0.2345, 0.2893]], "relaxed_in": "r²SCAN+rVV10", "starting_structure": "a measured one from the Crystallography Open Database"}, "ground_state": {"method": "r²SCAN+rVV10", "program": "dft", "energy_above_hull_meV_per_atom": 116, "magnetic_order": "antiferromagnetic"}, "notes_on_the_results": {"notes": ["By Löwdin's projections, Cu's d orbitals hold 9.42 electrons, and dxy + dx²−y² − (dxz + dyz)/2 − dz² is −0.51, with z along the axis of Vzz. These counts move charge from anions to cations, so they compare only between sites with like neighbours, and to about 0.03 electron. A positive imbalance makes Vzz more positive, but uneven p orbitals, which aren't counted, often outweigh it.", "The remaining notes are on the crystal's structure and ground state.", "Its volume ends 6% smaller than in the measured structure from which it began. The calculation leaves out thermal and zero-point expansion."]}, "run_times": {"this_property": ["r²SCAN+rVV10 single point with electric field gradients (62 atoms, 72 k-points, spin-polarised): 78 s on 16 vCPUs (AMD EPYC).", "r²SCAN+rVV10 single point (62 atoms, 72 k-points, spin-polarised): 99 s on 16 vCPUs (AMD EPYC).", "Together these used 47 vCPU-minutes."]}}